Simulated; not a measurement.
{"formula": "TaV2O6", "space_group": "Amm2", "property": "effective masses", "method": {"name": "r²SCAN+U without spin–orbit coupling or phonons, as the bare bands' conductivity masses, averaged over each edge's carriers at 300 K", "program": "The DFT code and BoltzTraP2 26.3.1"}, "notes": ["A carrier's mass is the harmonic mean over directions.", "The distance to the next band is the least at one k-point, among the states within 0.1 eV of the edge.", "A density-of-states mass is that of one band with both spins which would hold as many carriers.", "The moments are held in their order, which a real crystal may have lost at 300 K. Another order, even of nearly the same energy, can halve or double a heavy mass.", "These masses can depend strongly on the U, and with the same U two codes differed by a quarter in one of our tests. Real carriers in such a crystal may hop as small polarons, which are left out.", "Coordinates of k are in the reciprocal axes of the conventional cell.", "The remaining notes are on the crystal's structure and ground state.", "In our tests on oxides, the gap in r²SCAN with a U missed measured ones by 0.5 eV on average, and was about as often too wide as too narrow.", "r²SCAN+U can choose the wrong magnetic order, or give one to a crystal that really has none.", "With a U, an order of the d orbitals can distort a crystal far more than it really does."], "caution": "Some of these results are doubtful; see the notes after them.", "values": {"electron_mass_mₑ": 5.5, "electron_masses_by_direction_mₑ": {"along c": 2.9, "along b": 9.4, "along a": 10}, "electron_density_of_states_mass_mₑ": 4.6, "effective_density_of_conduction_states_at_300_K_per_cm3": 2.5e+20, "conduction_bottom_at": "zone-boundary point k = (0, 0, 1)", "distance_to_the_next_conduction_band_of_its_spin_eV": 0.0, "distance_to_the_conduction_bottom_of_the_other_spin_eV": 0.96, "hole_mass_mₑ": 2.2, "hole_masses_by_direction_mₑ": {"along c": 0.95, "along b": 3.2, "along a": 40}, "hole_density_of_states_mass_mₑ": 2.2, "effective_density_of_valence_states_at_300_K_per_cm3": 7.9e+19, "valence_top_at": "zone-boundary point k = (0, 0, 1)", "distance_to_the_next_valence_band_of_its_spin_eV": 0.26, "distance_to_the_valence_top_of_the_other_spin_eV": 1.7}, "structure": {"cell": {"a": 9.049, "b": 6.5, "c": 6.526}, "sites": [["Ta", "2a", 0, 0, 0], ["Ta", "2b", 0.5, 0, 0.4671], ["V", "4c", 0.1658, 0, 0.4961], ["V", "4c", 0.3328, 0, 0.9718], ["O", "2a", 0, 0, 0.2915], ["O", "2a", 0, 0, 0.684], ["O", "4c", 0.3346, 0, 0.2878], ["O", "4c", 0.3391, 0, 0.697], ["O", "4e", 0.5, 0.195, 0.9948], ["O", "8f", 0.1686, 0.1967, 0.9867]], "relaxed_in": "r²SCAN+U (U = 1 eV on V)", "starting_structure": "a calculated one from the Alexandria database"}, "ground_state": {"method": "r²SCAN+U", "program": "dft", "energy_above_hull_meV_per_atom": 5, "magnetic_order": "ferromagnetic"}, "notes_on_the_results": {"notes": ["HSE06 puts the conduction bottom near k = (0, 0, 0.51), so the electrons' masses may differ from these.", "HSE06 puts the valence top at Γ, so the holes' masses may differ from these.", "The gap of these bands, 0.38 eV, is well under HSE06's, 1.39, but HSE06 can overstate the gaps of such compounds, so either may be the nearer.", "The real crystal may be a metal, without these band edges.", "The remaining notes are on the crystal's structure and ground state.", "The crystal's relaxation began in space group P4_2/mnm with 18 atoms in the primitive cell, and didn't keep that symmetry."], "on_the_method": {"known_error": "We have no test on magnets or on bands as narrow as its electrons', whose masses depend strongly on the functional and the U, and whose real carriers often hop as small polarons."}}, "run_times": {"this_property": ["r²SCAN+U single point with band energies, 6 runs (18 atoms, 196 k-points, spin-polarised): from 17 s (bands at 6 k-points) to 73 s (bands at 320 k-points) on 16 vCPUs (AMD EPYC), summing to 4.4 min.", "BoltzTraP2, band interpolation and Boltzmann transport (18 atoms, 8 bands, 571 irreducible k-points): 25 s on 4 vCPUs (AMD EPYC).", "Together these used 72 vCPU-minutes."]}}